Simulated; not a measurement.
{"step": "CH3C(CH)NCHCHNC(CH3)CH3* → CH3C(CH)NCHCHNC(CH2)CH3* + H*", "face": "NiAl(110)", "about": "Part of a network of reactions for the thermal atomic layer deposition of NiAl on itself. The slab was cut from the crystal at rev-vdW-DF2's lattice (a = 2.881 Å), and is 6.2 Å thick, with its lowest 50% of atoms held and Al and Ni outermost. In rev-vdW-DF2 it had the lowest surface energy of 8 endings of 5 low-index faces that aren't polar, each in its smallest cell, at chemical potentials midway between those of the film's equilibria with its two neighbouring solids. In rev-vdW-DF2's tests of this slab with Cl, CO and an adatom, a finer k-mesh than the energies' moved an energy of adsorption by up to 0.02 eV (1.2%), a wider cell (where the site was the same) by 0.01 eV (1.1%), and more held layers by 0.04 eV (2.9%), where the percentages are of those energies' mean size.", "method": "Plane-wave PAW DFT in our DFT code. rev-vdW-DF2 made the structures and vibrations, from starts that learned potentials proposed, and r²SCAN+rVV10, optB88-vdW and RPBE are single points on those structures. optB88-vdW is close kin to rev-vdW-DF2, so their agreement shows little, and RPBE has no dispersion, so it binds large fragments too weakly. A star marks what is adsorbed. Each fragment is alone in its cell on a clean face, where a film that grows is crowded and rough. Energies are electronic, with no zero-point energy unless they say so. The slab is Al56Ni56, with its lowest 56 atoms held, in a cell of 1.64 nm² by 25 Å, with a dipole correction. Its k-mesh is 2×2 shifted for structures and 3×3 for energies, which are extrapolated from a Gaussian smearing of 0.2 eV. Each energy had a search for lower electronic states. rev-vdW-DF2's also tested for a magnet, and the other methods have spin only where it found one. Wavenumbers are with the slab held still, so by the reduced mass the stretch of a bond to one of its atoms is too low, by up to about half where that atom is much the lighter. Reactants and products are each at their lowest found, and apart, from runs that aren't among those timed here. Atoms count as bonded within 1.22 times the sum of their covalent radii plus 0.1 Å, and hollows of different stacking aren't told apart.", "search": "The learned potential PET-MAD began 18 scans and 40 guesses with the bonds half made, and refined the lowest, which it also tried at 24 other places. Another learned potential climbed from 32 copies of the lowest tops. DFT tried 3 of the lowest paths, and a lower one may exist. Moves between sites and conformers are taken to be faster than the step. One calculator jumped between all these structures, which is the likely cause of any warning on its trajectory's energy.", "known_errors": ["Against 15 barriers of small molecules on Ru, Rh, Ir and NiAl, derived from measurements (three are those of functionals that match molecular beams, one of them RPBE), the mean absolute error was 0.41 eV (46% of the mean size) in rev-vdW-DF2, 0.50 (55%) in r²SCAN+rVV10, 0.35 (39%) in optB88-vdW and 0.16 (18%) in RPBE. On average rev-vdW-DF2 put the 7 from the gas 0.56 eV (77%) too low, the 5 splittings on the surface 0.29 eV (31%) too low and the 3 recombinations 0.28 eV (22%) too high. In rev-vdW-DF2, 29 differences between them of over 0.2 eV (0.87 on average) were 58% off, and 86% had the right sign. So rev-vdW-DF2 missed our pass mark (0.2 eV and 25%, with differences under 50% off and 85% right in sign). RPBE met it. Trends between faces are barely tested. No measured case had a halogen, a precursor or a large ligand, or was on Mo or a silicide.", "A random 162 steps were searched again on PET-MAD alone, about three times as hard and from another seed. In rev-vdW-DF2 its top was over 0.1 eV lower (about 14% of a typical barrier) in 24, and that much higher in 11. Only 10 of the lower ones were converged saddles that lead to the products, and those were at most 0.5 eV lower.", "As a test of the program alone, VASP made r²SCAN+rVV10 single points on the same structures for 1099 steps of smaller fragments without spin. Its barriers differed from our DFT code's by a mean 0.004 eV (0.6% of their mean size), and by at most 0.03."], "outcome": "The top is a saddle that was converged on DFT's forces, with a negative curvature along its mode. DFT relaxations from its two sides gave the structures before and after it. Those could stop at 0.05 eV/Å, so either may be a shelf and no true minimum.", "top_above_the_reactants_eV": {"rev-vdW-DF2": 0.87, "r²SCAN+rVV10": 0.85, "optB88-vdW": 0.9, "RPBE": 1.28, "range": "0.43 eV, 44% of their mean size (0.05 eV without RPBE)"}, "reaction_energy_eV": {"rev-vdW-DF2": 0.14, "r²SCAN+rVV10": 0.07, "optB88-vdW": 0.17, "RPBE": 0.44, "range": "0.37 eV, 180% of their mean size (0.10 eV without RPBE)", "signs": "agree"}, "rates": {"about": "By transition-state theory, at kT/h over the highest in free energy of the top and the two sides, with no tunnelling, diffusion or count of equivalent paths. Where two fragments meet, a constant is per site, and is to be multiplied by both coverages. The adsorbate's atoms vibrate harmonically on a rigid slab, with imaginary modes and those under 50 cm⁻¹ raised to that, which understates the entropy of what is loosely bound.", "°C": [200, 300, 400], "forward": {"rev-vdW-DF2_zero_point_change_to_the_top_eV": -0.18, "rev-vdW-DF2_prefactor_over_the_top_at_300_°C_per_s": "1.3e+12", "log10_rate_constant_per_s": {"rev-vdW-DF2": [4.7, 6.1, 7.0], "r²SCAN+rVV10": [5.0, 6.3, 7.2], "optB88-vdW": [4.5, 5.9, 6.8], "RPBE": [0.4, 2.5, 4.0], "range": [4.6, 3.8, 3.2], "range_without_RPBE": [0.5, 0.4, 0.4]}}, "backward": {"rev-vdW-DF2_zero_point_change_to_the_top_eV": -0.04, "rev-vdW-DF2_prefactor_over_the_top_at_300_°C_per_s": "7.3e+12", "log10_rate_constant_per_s": {"rev-vdW-DF2": [5.5, 6.8, 7.8], "r²SCAN+rVV10": [4.9, 6.3, 7.3], "optB88-vdW": [5.6, 6.9, 7.8], "RPBE": [4.3, 5.8, 6.9], "range": [1.3, 1.1, 0.9], "range_without_RPBE": [0.7, 0.6, 0.5]}}}, "in_rev-vdW-DF2": {"apart": {"CH3C(CH)NCHCHNC(CH3)CH3*": "C to 1 Al and 1 Ni; N to 1 Al (×2); C to 1 Ni (×2)", "CH3C(CH)NCHCHNC(CH2)CH3*": "C to 1 Al and 1 Ni; N to 1 Al (×2); C to 1 Ni (×2); C to 1 Al", "H*": "H to 1 Al and 2 Ni"}, "along_the_path": {"before": {"eV_against_the_top_on_the_structures_mesh": -0.77, "parting_C19–H22_Å": 1.1, "bonded": "C to 1 Al and 1 Ni; N to 1 Al (×2); C to 1 Ni (×2)"}, "top": {"eV_against_the_top_on_the_structures_mesh": 0.0, "parting_C19–H22_Å": 1.72, "bonded": "C to 1 Al and 1 Ni; N to 1 Al (×2); C to 1 Ni (×2); H to 1 Ni"}, "after": {"eV_against_the_top_on_the_structures_mesh": -0.38, "parting_C19–H22_Å": 2.71, "bonded": "C to 1 Al and 1 Ni; N to 1 Al (×2); C to 1 Ni (×2); H to 1 Al and 2 Ni"}}, "at_the_top": {"bonds_to_the_slab_Å": {"C1–Al(s)": [2.0], "C1–Ni(s)": [2.06], "N8–Al(s)": [1.93], "C9–Ni(s)": [2.08], "C11–Ni(s)": [2.15], "N13–Al(s)": [1.93], "H22–Ni(s)": [1.64]}, "own_bonds_Å": {"C1–C3": 1.41, "C3–C4": 1.5, "C3–N8": 1.37, "N8–C9": 1.42, "C9–C11": 1.42, "C11–N13": 1.42, "N13–C14": 1.37, "C14–C15": 1.5, "C14–C19": 1.39}, "bader_charge_e": -2.08, "bader_charges_e": {"C1": -0.78, "C3": 0.42, "C4": 0.03, "N8": -1.38, "C9": 0.23, "C11": 0.23, "N13": -1.36, "C14": 0.44, "C15": 0.01, "C19": -0.08}, "work_function_eV": {"clean": 4.87, "with_it": 4.06}, "d_band_centre_of_the_bonded_atoms_when_clean_eV": -1.54, "largest_move_of_a_slab_atom_Å": 0.37, "wavenumbers_cm-1": "745i 58 89 96 132 140 170 187 202 212 229 281 297 301 325 385 445 458 488 518 537 572 596 599 726 733 785 824 842 862 890 909 948 981 988 998 1003 1021 1058 1085 1151 1215 1306 1319 1336 1346 1349 1356 1368 1398 1422 1424 1431 1434 1510 2896 2948 2965 2988 2991 3011 3012 3039 3043 3057 3141", "structure_Å": "C1 0.00 0.00 1.49; H2 -0.88 -0.24 2.10; C3 0.88 0.89 2.14; C4 0.55 1.41 3.51; H5 0.43 0.53 4.18; H6 -0.40 1.96 3.52; H7 1.33 2.05 3.92; N8 2.10 1.17 1.59; C9 2.79 2.38 1.85; H10 3.80 2.26 2.27; C11 2.21 3.67 1.94; H12 2.83 4.42 2.45; N13 0.81 3.89 1.90; C14 0.18 4.67 2.83; C15 0.97 5.65 3.65; H16 1.55 6.32 2.99; H17 0.30 6.25 4.27; H18 1.69 5.14 4.31; C19 -1.21 4.67 2.86; H20 -1.77 3.79 2.53; H21 -1.73 5.34 3.54; H22 -1.54 5.34 1.31; Al(s) 0.47 -1.29 0.03; Ni(s) 0.04 1.31 -0.10; Al(s) 2.83 0.38 0.00; Ni(s) 2.91 3.22 -0.04; Al(s) 0.32 3.85 0.03; Ni(s) -1.97 4.77 -0.17"}}, "notes": ["Whatever has over nine atoms other than H is in a wider cell than the rest. Each energy is taken against its own cell's clean slab."], "run_times": ["a search for a fragment's poses with the learned potential PET-MAD (134 atoms): 1,529 s on 16 vCPUs (AMD EPYC).", "a search for a step's saddles with the learned potential PET-MAD (134 atoms): 1,511 s on 16 vCPUs (AMD EPYC).", "rev-vdW-DF2 search for a saddle and its ends in our DFT code, with the learned potential PET-MAD choosing the steps (134 atoms): 1,886 s on 16 vCPUs (AMD EPYC).", "rev-vdW-DF2 relaxation of a slab in our DFT code (112 atoms): 39 s on 16 vCPUs (AMD EPYC).", "rev-vdW-DF2 single point on a slab in our DFT code, with a search for lower electronic states, 3 runs (112 to 134 atoms): 30 to 340 s each on 16 vCPUs (AMD EPYC).", "r²SCAN+rVV10 single point on a slab in our DFT code, with a search for lower electronic states, 2 runs (112 to 134 atoms): 181 to 287 s each on 16 vCPUs (AMD EPYC, Intel Xeon).", "optB88-vdW single point on a slab in our DFT code, with a search for lower electronic states, 2 runs (112 to 134 atoms): 49 to 103 s each on 16 vCPUs (AMD EPYC).", "RPBE single point on a slab in our DFT code, with a search for lower electronic states, 2 runs (112 to 134 atoms): 39 to 121 s each on 16 vCPUs (AMD EPYC).", "searches for saddles and their ends with a learned potential, and not DFT (134 atoms): 27 s on one shared H100.", "rev-vdW-DF2 force constants of an adsorbate by finite differences in our DFT code, 4 runs (134 atoms): 985 to 1,451 s each on 16 vCPUs (AMD EPYC)."]}